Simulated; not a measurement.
{"formula": "ScAlTeO6", "space_group": "P-31c", "property": "point defect", "of": {"defect": "Mg on Sc's site"}, "method": {"name": "HSE06 supercell at one k-point, with the atoms held where r²SCAN left them after a search in PBEsol, and corrected for its size", "program": "VASP 6.6.1, with our DFT code for the band gap and the permittivities, and pydefect 0.10.1 for the correction", "known_error": "Only two deep acceptors' levels were checked, which were 0.06 and 0.13 eV deeper than measured; it binds localised holes less deeply than our study in r²SCAN, by up to 2 eV in the widest gaps."}, "notes": ["Charges from +1 to −1 were calculated, in a supercell of 72 atoms whose images lie 9.9 Å apart. There, at one mean-value k-point, away from Γ, VASP relaxed nine defect structures with PBEsol, and then, with r²SCAN, the best at each charge that the defect held. A relaxation stops, often at its first step in the second functional, once it is predicted to gain under 4 meV more in the first or 8 meV in the second, and that gain is counted. One that runs out of steps may have up to 50 meV left. The size correction (after Kumagai and Oba) uses a static permittivity of 13.3 to 13.4 by axis.", "VASP then ran HSE06 on three of the defect's structures and on the perfect cell, with the atoms held. Those are the states that were stable in r²SCAN or might become so, and the hybrid hasn't tested any other charge. The valence-band top is the perfect cell's highest level, moved by r²SCAN's step from its k-point to the true top, and the gap of 5.3 eV is HSE06's by our DFT code. These values leave out spin–orbit coupling, which hardly changes the ground state's gap.", "Only the nearest neighbours are listed, so longer bonds may be left out.", "The remaining notes are on the crystal's structure and ground state.", "The gap in r²SCAN is typically 20 to 30% too narrow, by our tests."], "caution": "Some of these results are doubtful; see the notes after them.", "values": {"host_band_gap_eV": 5.29, "stable_charges": [0, -1], "further_charges_may_be_stable": true, "transition_levels": [{"charges": "0/-1", "above_valence_band_eV": 0.79, "below_conduction_band_eV": 4.5}]}, "structure": {"cell": {"a": 4.957, "c": 9.149}, "sites": [["Sc", "2b", 0, 0, 0], ["Al", "2c", "1/3", "2/3", 0.25], ["Te", "2d", "2/3", "1/3", 0.25], ["O", "12i", 0.0026, 0.355, 0.1361]], "relaxed_in": "r²SCAN", "starting_structure": "a calculated one from the Alexandria database"}, "ground_state": {"method": "r²SCAN", "program": "our DFT code", "energy_above_hull_meV_per_atom": 24, "magnetic_order": "none"}, "notes_on_the_results": {"notes": ["As the Fermi level rises through the gap, the defect's charge goes from 0 to −1. (0/−1) lies 0.79 eV above the valence-band top and 4.50 eV below the conduction-band bottom. No positive state was found to be stable in the gap (but no starting structure put a second hole into the first one's distortion).", "Counting from the valence-band top, the study from r²SCAN's energies, in the same gap, has (0/−1) at 1.29 eV. That study's energy at a charge of 0 isn't plain r²SCAN's, whose self-interaction tends to spread a carrier. The trapped hole's energy is taken from its orbital, as calculated in the same structure without that carrier.", "At a charge of −1, it has 6 O at 2.17 Å, where Sc had 6 O at 2.15 Å. At a charge of 0, with one unpaired electron and 73% of the atoms' spin on one O, it has 6 O at 2.06 to 2.28 Å, where Sc had 6 O at 2.15 Å.", "With self-interaction taken out, the study in r²SCAN traps a hole 1.29 eV from the valence-band top, at a charge of 0. Methods can differ by half an eV or more on such a carrier, even on one structure.", "At a charge of +1, r²SCAN's own state would be stable. It is left out, since this method can't put a further hole's energy on the same footing as the trapped first one's, so the defect may well turn positive.", "HSE06 often makes so wide a gap too narrow, by a few tenths of an eV or, in the widest, by over 2 eV, so levels may lie further from one edge or both than is given, and one just inside the true gap may be missed."]}, "run_times": {"this_property": ["Our DFT code, r²SCAN single point (18 atoms, 75 k-points): 7 s on 4 vCPUs (AMD EPYC).", "Our DFT code, HSE06 single point with band energies (18 atoms, 32 k-points, bands at 3 k-points): 35 s on 16 vCPUs (AMD EPYC).", "Our DFT code, r²SCAN single point with band energies (18 atoms, 144 k-points, bands at 4 k-points): 12 s on 4 vCPUs (AMD EPYC).", "Our DFT code, r²SCAN DFPT Γ-point phonons, permittivity and Born charges with their ground state (18 atoms, 75 k-points, further k-points of its own for the field's response): 35 s on 16 vCPUs (AMD EPYC).", "pydefect, finite-size charge corrections, 14 runs: 2 to 3 s each on 4 vCPUs (AMD EPYC), summing to 32 s.", "Its runs, timed or not, include those on the perfect crystal, and the semilocal search for the defect's structures."]}}